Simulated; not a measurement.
{"formula": "AgF", "space_group": "Fm-3m", "property": "band gap", "method": {"name": "HSE06, without phonons or spin–orbit coupling, but for the values that name the coupling", "program": "dft", "known_error": "In our tests on 80 compounds of Cu or Ag, HSE06 missed the measured gap by 0.35 eV on average, and was usually too narrow."}, "notes": ["The change that spin–orbit coupling makes to the gap is from HSE06 made self-consistent with it.", "The remaining notes are on the crystal's structure and ground state.", "A real form can lie above another if it is made at high pressure or temperature. DFT can also misrank two forms, as r²SCAN puts rutile above anatase, and hcp Co above bcc.", "r²SCAN puts Cu's and Ag's filled d levels too high, so such a compound's gap is typically 1 to 2 eV too narrow, and can close."], "structure": {"cell": {"a": 4.921}, "sites": [["Ag", "4a", 0, 0, 0], ["F", "4b", 0.5, 0.5, 0.5]], "relaxed_in": "r²SCAN", "starting_structure": "a measured one from the Crystallography Open Database"}, "values": {"band_gap_eV": 1.36, "gap_type": "indirect", "valence_top_at": "L", "conduction_bottom_at": "Γ", "least_direct_gap_eV": 3.05, "least_direct_gap_at": "Γ", "band_gap_with_spin_orbit_eV": 1.31, "least_direct_gap_with_spin_orbit_eV": 2.91}, "measured": ["The measured band gap is 2.8 eV, at 4.8 K, taken here to be of the form with space group Fm-3m (quoted by Camargo-Martínez and Baquero, arXiv:1206.3780, 2012).", "A measured gap includes the effects of vibrations and of spin–orbit coupling, which usually narrow it, and an optical one is lower again by the exciton's binding. Where the gap is indirect, a value that isn't said to be direct or indirect may be the lowest direct gap.", "Measured: band gap 2.8 eV (rocksalt, indirect).", "Measured: band gap 2.8 eV.", "Measured: smallest direct gap 4.63 eV (single crystal, direct transition at zone centre)."], "ground_state": {"method": "r²SCAN", "program": "dft", "energy_above_hull_meV_per_atom": 20, "band_gap_eV": 0.0, "magnetic_order": "none"}, "notes_on_the_results": {"notes": ["The structure was relaxed as a metal's, since r²SCAN leaves it no gap.", "The remaining notes are on the crystal's structure and ground state.", "The crystal lies 20 meV per atom above another structure of this formula, one from our own calculations in space group P6_3/mmc."]}, "run_times": {"this_property": ["HSE06 single point with band energies (2 atoms, 8×8×8 k-mesh, bands at 1 k-point): 6 s on 16 vCPUs (AMD EPYC).", "r²SCAN+SOC single point with band energies (2 atoms, 10×10×10 k-mesh, with a search for the band edges over many further k-points): 6 s on 4 vCPUs (AMD EPYC).", "HSE06+SOC single point (2 atoms, 8×8×8 k-mesh): 14 s on 16 vCPUs (AMD EPYC).", "Together these used 5.7 vCPU-minutes."]}}